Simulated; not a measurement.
{"formula": "InTaO4", "space_group": "P2/c", "property": "relaxed structure and ground state", "method": {"name": "PBEsol", "program": "VASP 6.6.1", "in_general": "The crystal is relaxed with density functional theory in VASP, a plane-wave PAW code, using PBEsol, a GGA functional, with spin. DFT starts from a learned potential's guess (PET-MAD or PET-OMat) where that lies near the starting structure, and from the starting structure too where the guess goes far. A few collinear magnetic orders are tried wherever a moment survives, and the relaxation keeps the starting symmetry unless such an order lowers it. All this is at 0 K, for perfectly ordered crystals, without zero-point energy, spin–orbit coupling, a Hubbard U or long-range dispersion forces. VASP gives the energies, forces and stresses, and our own optimiser moves the atoms and the cell, with the stress corrected for the finite cutoff."}, "values": {"volume_Å3_per_atom": 12.07, "density_g_per_cm3": 8.25, "formation_energy_eV_per_atom": -2.419, "band_gap_eV": 3.64, "least_direct_gap_eV": 3.83, "magnetic_order": "none"}, "structure": {"cell": {"a": 4.835, "b": 5.804, "c": 5.163, "beta": 91.24}, "sites": [["In", "2e", 0, 0.1763, 0.25], ["Ta", "2f", 0.5, 0.6721, 0.25], ["O", "4g", 0.2404, 0.1201, 0.5992], ["O", "4g", 0.2854, 0.3975, 0.0641]], "relaxed_in": "PBEsol", "starting_structure": "a measured one from the Crystallography Open Database", "before_relaxation": {"space_group": "P2/c", "cell": {"a": 4.83, "b": 5.775, "c": 5.157, "beta": 91.43}, "sites": [["In", "2e", 0, 0.1784, 0.25], ["Ta", "2f", 0.5, 0.674, 0.25], ["O", "4g", 0.2398, 0.1191, 0.5986], ["O", "4g", 0.2848, 0.397, 0.0632]]}}, "measured": ["Measured at an unlisted temperature: a = 4.830 Å, b = 5.775 Å, c = 5.157 Å and β = 91.43° (Malingowski et al., Inorganic Chemistry, 2012; COD 4329321). The relaxed volume is 0.7% larger. In the measured cell, the relaxed fractional coordinates put every atom within 0.02 Å of its measured place."], "notes_on_the_results": {"notes": ["Relaxed InTaO₄: space group P2/c, 12 atoms in the primitive cell, 12.07 Å³ per atom, 8.25 g/cm³", "Neighbours: In has 6 O (2 at 2.13, 2 at 2.15 and 2 at 2.23 Å) [InO₆ octahedron, angles 79 to 106°]. Ta has 6 O (2 at 1.90, 2 at 1.99 and 2 at 2.12 Å) [TaO₆ octahedron, uneven bonds, angles 75 to 101°]. O1 has 1 Ta at 1.90 Å and 2 In at 2.15 and 2.23 Å. O2 has 2 Ta at 1.99 and 2.12 Å and 1 In at 2.13 Å. The shortest Ta–Ta distance is 3.26 Å, In–In 3.29 Å and In–Ta 3.61 Å.", "Formation energy: −2.419 eV per atom, from tetragonal In (space group I4/mmm), bcc Ta (space group Im-3m) and O₂ molecules.", "Magnetism: no moments survive from a start with parallel spins.", "Band gap (PBEsol): 3.64 eV, indirect, from a point near k = (0.33, 0, −0.26) to a point near k = (0.14, 0, 0.45). The least direct gap is 3.83 eV, at a point near k = (0.1, 0, 0.4). Here k is in the reciprocal axes of the conventional cell."]}, "run_times": {"this_calculation": ["VASP, PBEsol single point, 2 runs (12 atoms): 64 s (36 k-points, spin-polarised, light settings) and 97 s (150 k-points) on 16 vCPUs.", "The learned potential PET-OMat, finite-difference Hessian to precondition DFT's relaxation (12 atoms): 8 s on 4 vCPUs (Intel Xeon).", "VASP, PBEsol relaxation (12 atoms, 36 k-points, 3 steps): 2.8 min on 16 vCPUs (Intel Xeon).", "VASP, PBEsol single point with band energies (12 atoms, 72 k-points, bands at 199 k-points): 3.7 min on 16 vCPUs (AMD EPYC).", "Together these used 2.5 vCPU-hours."]}}